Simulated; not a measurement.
{"formula": "Mg14AlSi", "space_group": "Amm2", "property": "Bader charges", "method": {"name": "r²SCAN, with Bader's analysis of the density", "program": "our DFT code", "known_error": "In our tests on over 100 crystals, our DFT code's and VASP's mean charges of an element differed by 0.01 e in the median, and by about 0.3 e at most, in perchlorates, where our DFT code's match a calculation with all the electrons."}, "notes": ["A Bader charge is not an oxidation state: in a salt it's usually smaller, and in an alloy it also counts how the atoms share the space.", "Our own script averages the atoms' charges, and gives any maximum of the density on a bond between two like atoms of a non-metal or metalloid to those atoms.", "Electrons between the atoms, as in an electride, count as an atom's unless the density has a maximum there."], "caution": "Some of these results are doubtful; see the notes after them.", "values": {"mean_charges_e": {"Mg": null, "Al": -2.92, "Si": -3.24}, "mean_basin_volumes_Å3": {"Mg": 13.8, "Al": 47.8, "Si": 48.3}, "electrons_outside_the_atoms_per_formula_unit": null}, "structure": {"cell": {"a": 10.076, "b": 6.305, "c": 10.762}, "sites": [["Mg", "2a", 0, 0, 0], ["Mg", "2a", 0, 0, 0.4993], ["Mg", "4c", 0.2514, 0, 0.6682], ["Mg", "4c", 0.2546, 0, 0.1679], ["Mg", "4d", 0, 0.2491, 0.2525], ["Mg", "4e", 0.5, 0.2493, 0.7459], ["Mg", "8f", 0.2645, 0.2481, 0.9215], ["Al", "2b", 0.5, 0, 0.5037], ["Si", "2b", 0.5, 0, 0.0058]], "relaxed_in": "r²SCAN", "starting_structure": "a calculated one from the Alexandria database"}, "ground_state": {"method": "r²SCAN", "program": "our DFT code", "energy_above_hull_meV_per_atom": 82, "magnetic_order": "none"}, "notes_on_the_results": {"notes": ["The density has maxima away from the nuclei, whose 5.43 electrons per formula unit belong to no atom.", "Some are so faint that a small change of the density could remove them. Mg has +0.83 e with them and about +0.72 without, so its charge is not settled.", "The basins leave out 15% of the cell, where the density is under 0.001 electrons per bohr³ or belongs to no atom.", "The remaining notes are on the crystal's structure and ground state.", "Another structure of this formula, one from the Materials Project in space group P-6m2, lies 6 meV per atom below the crystal."]}, "run_times": {"this_property": ["Our DFT code, r²SCAN single point with Bader charges (16 atoms, 640 k-points): 20 s on 16 vCPUs (AMD EPYC)."]}}